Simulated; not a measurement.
{"formula": "Fe2CrAl", "space_group": "P4/mmm", "property": "orbital make-up of the electronic states", "method": {"name": "r²SCAN, with Löwdin's projections of the states", "program": "our DFT code", "known_error": "In our tests on 61 crystals, our DFT code and VASP agreed within 0.05 eV on a centre and 1 point on a share nine times in ten, but another choice of orbitals often changes a share by 10 to 60% of itself, and typically moves a centre by 0.1 eV, or by 0.3 for an early metal's d and 0.7 for a metal's p."}, "notes": ["Our DFT code projects the states on free atoms' orbitals, made orthogonal by Löwdin's method, and our own script averages over energy, so counts and shares are approximate.", "A shell's centre is the mean energy of the middle 80% of its filled states, over all its element's atoms, and its marks are the means around their 10% and 90% points. Its count includes its share of the bonds, so a formally empty shell has one too.", "Energies are from the Fermi level, and states are counted down to −12 eV, or −17 for Cr 3d and Al 3p. A shell may have gaps between its marks, so its centre is a mean and needn't be a level. Weight in a distant band can pull a mark far out, and the centre too.", "Densities of states are of both spins, and are converged to about 5%, except beside narrow peaks and in dips. Those at the Fermi level are averaged over about 0.1 eV, so beside a steep edge they take in its tail.", "The rest of the states lies in shells that aren't named, such as most elements' outer s, or in no orbital, as between the atoms. Most metals' empty p shells aren't projected on, so their neighbours' counts and shares take in part of that weight.", "The remaining notes are on the crystal's structure and ground state.", "r²SCAN puts the magnetic metals Cr, Fe and Co too low in energy beside many of their compounds, so one that has been made can seem unstable, most of all where that element is among its competing phases.", "r²SCAN can give a metal moments that are too large, or that the real one lacks, and can choose the wrong order."], "caution": "The crystal's structure or ground state is in some doubt; see the notes after the results.", "values": {"filled_shells": {"Fe 3d": {"electrons_per_atom": 6.8, "centre_eV": -2.63, "lower_mark_eV": -4.4, "upper_mark_eV": -0.7}, "Cr 3d": {"electrons_per_atom": 5.2, "centre_eV": -2.13, "lower_mark_eV": -4.3, "upper_mark_eV": -0.5}, "Al 3p": {"electrons_per_atom": 2.5, "centre_eV": -3.89, "lower_mark_eV": -7.5, "upper_mark_eV": -1.1}}, "states_at_the_fermi_level_per_eV_per_atom": 0.77, "mean_states_per_eV_per_atom_in_ranges_from_the_fermi_level": {"−1.5 to 0 eV": 1.02, "−0.3 to 0 eV": 0.79, "0 to 0.3 eV": 0.78, "0 to 1.5 eV": 0.79}, "shares_at_the_fermi_level_percent": {"Fe 3d": 52, "Cr 3d": 34, "Al 3p": 6, "the rest": 8}, "states_at_the_fermi_level_per_eV_per_atom_of_its_element": {"Fe 3d": 0.8, "Cr 3d": 1.05, "Al 3p": 0.18}}, "structure": {"cell": {"a": 2.891, "c": 5.744}, "sites": [["Fe", "2g", 0, 0, 0.234], ["Cr", "1c", 0.5, 0.5, 0], ["Al", "1d", 0.5, 0.5, 0.5]], "relaxed_in": "r²SCAN", "starting_structure": "a calculated one from the Materials Project"}, "ground_state": {"method": "r²SCAN", "program": "our DFT code", "energy_above_hull_meV_per_atom": 221, "magnetic_order": "antiferromagnetic", "kind_of_order_is_decided_in_this_method": false}, "notes_on_the_results": {"notes": ["Within 1.5 eV of the Fermi level the density of states, per eV and atom and averaged over about 0.1 eV, is highest (1.65) at the upper end of that range. Within 1.5 eV of the Fermi level it is lowest (0.55) at +0.35 eV.", "The remaining notes are on the crystal's structure and ground state.", "Another structure of this formula, one from the Materials Project in space group Fm-3m, lies 43 meV per atom below the crystal.", "The magnetic order is undecided, since the lowest states are too close to rank with confidence."]}, "run_times": {"this_property": ["Our DFT code, r²SCAN single point with density of states (8 atoms, 486 k-points, 3,072-point k-mesh for the density of states, spin-polarised): 18 s on 16 vCPUs (AMD EPYC)."]}}